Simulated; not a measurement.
{"formula": "Hf2ON2", "space_group": "P1", "property": "large polarons", "method": {"name": "r²SCAN, by Fröhlich's model and Feynman's solution of it, from the band masses, the Born charges and the vibrations at Γ", "program": "dft", "known_error": "In our tests on six simple semiconductors and halides, the electrons' coupling lay within 20% of the value that follows from measurements in five (listed by Devreese, arXiv:cond-mat/0004497) and was half of it in CuCl (whose measured phonon we took from memory), and holes, edges of d or f bands and compounds of Pb, Bi or Po weren't tested."}, "notes": ["Spin–orbit coupling is left out. Where an edge is made of the levels of Hf, other than s levels, it can change that carrier's mass severalfold, and the other values change with the mass.", "Masses are in electron masses, at the polar phonons' energy from each band edge, and α is the Fröhlich coupling. The model leaves out short-range forces, which can trap a carrier whatever its α.", "Here k is in the reciprocal vectors of the cell that is given.", "The remaining notes are on the crystal's structure and ground state.", "The gap in r²SCAN is typically 20 to 30% too narrow, by our tests."], "structure": {"cell": {"a": 8.683, "b": 8.705, "c": 8.712, "alpha": 109.57, "beta": 109.33, "gamma": 109.35}, "sites": [["Hf", "1a", 0, 0, 0], ["Hf", "1a", 0.0003, 0.4916, 0.4921], ["Hf", "1a", 0.0369, 0.7438, 0.2164], ["Hf", "1a", 0.2193, 0.9604, 0.6694], ["Hf", "1a", 0.2466, 0.1957, 0.4626], ["Hf", "1a", 0.2621, 0.709, 0.9718], ["Hf", "1a", 0.2957, 0.469, 0.247], ["Hf", "1a", 0.4788, 0.6843, 0.717], ["Hf", "1a", 0.5048, 0.4331, 0.934], ["Hf", "1a", 0.5065, 0.9269, 0.4266], ["Hf", "1a", 0.5469, 0.2432, 0.2115], ["Hf", "1a", 0.7193, 0.9617, 0.1769], ["Hf", "1a", 0.7478, 0.7153, 0.4523], ["Hf", "1a", 0.7673, 0.216, 0.962], ["Hf", "1a", 0.79, 0.4543, 0.7489], ["Hf", "1a", 0.9704, 0.184, 0.7107], ["O", "1a", 0.0179, 0.7496, 0.9455], ["O", "1a", 0.2104, 0.4401, 0.4549], ["O", "1a", 0.2755, 0.7613, 0.7341], ["O", "1a", 0.2937, 0.2071, 0.2332], ["O", "1a", 0.4782, 0.1553, 0.9281], ["O", "1a", 0.5274, 0.4521, 0.6781], ["O", "1a", 0.7383, 0.4704, 0.4967], ["O", "1a", 0.9931, 0.9317, 0.7363], ["N", "1a", 0.026, 0.4436, 0.721], ["N", "1a", 0.0301, 0.253, 0.9959], ["N", "1a", 0.2245, 0.2214, 0.703], ["N", "1a", 0.2389, 0.6622, 0.1839], ["N", "1a", 0.3023, 0.9864, 0.4774], ["N", "1a", 0.4758, 0.9847, 0.1961], ["N", "1a", 0.4913, 0.6747, 0.9689], ["N", "1a", 0.5161, 0.479, 0.1885], ["N", "1a", 0.5269, 0.72, 0.5061], ["N", "1a", 0.7078, 0.1802, 0.6895], ["N", "1a", 0.7224, 0.9386, 0.9143], ["N", "1a", 0.7707, 0.95, 0.4288], ["N", "1a", 0.7838, 0.4858, 0.0023], ["N", "1a", 0.8016, 0.2511, 0.2367], ["N", "1a", 0.9848, 0.6998, 0.4229], ["N", "1a", 0.9875, 0.9756, 0.2339]], "relaxed_in": "r²SCAN", "starting_structure": "a calculated one from the Materials Project"}, "values": {"electron_frohlich_coupling": 1.25, "electron_polaron_binding_meV": 99, "electron_polaron_mass_m_e": 0.87, "hole_frohlich_coupling": 3.24, "hole_polaron_binding_meV": 262, "hole_polaron_mass_m_e": null, "mean_longitudinal_polar_phonon_meV": 77}, "ground_state": {"method": "r²SCAN", "program": "dft", "energy_above_hull_meV_per_atom": 1, "magnetic_order": "none"}, "notes_on_the_results": {"notes": ["ε∞ is 6.46 and ε₀ is 24.3, and 1/ε∞ − 1/ε₀, as a mean over directions, is 0.114. The longitudinal polar modes that screen most lie between 56 and 97 meV.", "Electrons, at Γ: the conductivity mass is 0.69, and α uses ⟨√m⟩² = 0.68. Summed over the polar modes, α is 1.25, and with a mean phonon of 77 meV the length √(ħ/2mω) is 8.5 Å. The polaron is bound by 98.6 meV, and its mass is 0.87.", "Holes, at a point near k = (0.47, −0.47, 0.4): the conductivity mass is 3.2, and α uses ⟨√m⟩² = 4.5. Summed over the polar modes, α is 3.24, and with a mean phonon of 77 meV the length √(ħ/2mω) is 3.3 Å. The polaron is bound by 262 meV, and its mass is 6.6. By direction and band, the masses run from about 2.5 to 15 or more, so one mass stands for them only roughly. So heavy a carrier, with so short a length, may really be a small polaron, which this model doesn't describe. The band is no ellipsoid, and by a rough estimate its warping could change the polaron's mass by over a fifth. So the polaron's mass counts as no value.", "Each band within 0.12 eV of an edge is calculated out to 0.4 Å⁻¹ from it, and interpolated smoothly between the calculated directions. The conductivity mass is from the carriers' mean squared speed in those bands, by Boltzmann's weights. Their kT is set to two fifths of the phonons' energy, so that a parabolic band's current would be carried at that energy.", "For the coupling and the range of masses, a band is taken as a parabola in each direction, which understates α and the polaron's mass where it flattens further out. Where it doesn't reach the phonons' energy, the parabola is fitted where it comes nearest to that, and is rough. In the coupling, a split-off band counts by its Boltzmann factor at 300 K, or is left out if it's over 0.04 eV away and flat in some direction. A polaron's mass is the conductivity mass times the factor that Feynman's whole solution gives for the ellipsoid that best fits its band."]}, "run_times": {"this_property": ["r²SCAN DFPT Γ-point phonons, permittivity and Born charges with their ground state (40 atoms, 3×3×3 k-mesh, further k-points of its own for the field's response): 23 min on 16 vCPUs (Intel Xeon).", "r²SCAN single point with band energies, 5 runs (40 atoms, 3×3×3 k-mesh): from 32 s (bands at 1 k-point) to 12 min (bands at 393 k-points) on 16 vCPUs (Intel Xeon), summing to 21 min.", "Together these used 12 vCPU-hours."]}}